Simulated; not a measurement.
{"series": "Permittivity and gap: Ruddlesden–Popper Sr₅Ti₄O₁₃, as a (001) film clamped to the lattice of an electrode", "what_changes": "the electrode", "about": "These values are gathered from the members' own records, and the series may have further members that aren't given here. A pair of members is compared in the methods that have both. The methods disagree on it if two put it in opposite orders, each by more than any stated margin, and it's otherwise too close to tell if one is within that margin. Signs are counted likewise. A percentage is null where the mean size is within the margin. Agreement between methods doesn't show that they're right.", "quantities": [{"quantity": "1000 over the static permittivity normal to the film", "methods_and_checks": ["DFT in VASP at 0 K, in small ordered cells, from structures that the learned potential PET-MAD proposed. Each functional has its own relaxations. A ferroelectric cell's permittivity is that of one frozen domain. So a dopant or strain that makes it more polar can lower it here, and yet raise it at room temperature, by bringing the Curie point nearer. No such permittivity has a check against measurements. Of the checks against measurements that bear on such cells, r²SCAN+rVV10 passed 2 and missed 3, as the members' records say."], "members": [{"member": "LaNiO₃", "r²SCAN+rVV10": 12.8, "PBEsol": 11.4, "LDA": 15.0}, {"member": "SrMoO₃", "note": "By formal charges, its ions' shifts give a polarisation in µC/cm² of 16 in r²SCAN+rVV10, 17.5 in PBEsol and 14.9 in the LDA. Its own record lists a doubt.", "r²SCAN+rVV10": 27.8, "PBEsol": 26.1, "LDA": 29.0}, {"member": "SrRuO₃", "note": "By formal charges, its ions' shifts give a polarisation in µC/cm² of 3.3 in r²SCAN+rVV10, 6.4 in PBEsol and 0 in the LDA. Its own record lists a doubt.", "r²SCAN+rVV10": 21.9, "PBEsol": 20.7, "LDA": 23.5}, {"member": "SrVO₃", "r²SCAN+rVV10": 14.1, "PBEsol": 12.8, "LDA": 16.6}], "agreement": {"margin": 0.4, "all methods": {"on_each_member's_sign": {"agree": 4, "disagree": 0}, "on_each_pair's_order": {"agree": 6, "disagree": 0}}, "PBEsol against r²SCAN+rVV10": {"on_each_member's_sign": {"agree": 4, "disagree": 0}, "on_each_pair's_order": {"agree": 6, "disagree": 0}, "mean_difference": -1.4, "mean_absolute_difference_as_percent_of_the_mean_size": 7.3, "mean_absolute_difference_in_changes_between_members_as_percent_of_their_mean_size": 3.0}, "LDA against r²SCAN+rVV10": {"on_each_member's_sign": {"agree": 4, "disagree": 0}, "on_each_pair's_order": {"agree": 6, "disagree": 0}, "mean_difference": 1.88, "mean_absolute_difference_as_percent_of_the_mean_size": 9.8, "mean_absolute_difference_in_changes_between_members_as_percent_of_their_mean_size": 8.5}}}, {"quantity": "1000 over the mean static permittivity", "methods_and_checks": ["DFT in VASP at 0 K, in small ordered cells, from structures that the learned potential PET-MAD proposed. Each functional has its own relaxations. A ferroelectric cell's permittivity is that of one frozen domain. So a dopant or strain that makes it more polar can lower it here, and yet raise it at room temperature, by bringing the Curie point nearer. No such permittivity has a check against measurements. Of the checks against measurements that bear on such cells, r²SCAN+rVV10 passed 2 and missed 3, as the members' records say."], "members": [{"member": "LaNiO₃", "r²SCAN+rVV10": 12.3, "PBEsol": 10.8, "LDA": 14.1}, {"member": "SrMoO₃", "note": "By formal charges, its ions' shifts give a polarisation in µC/cm² of 16 in r²SCAN+rVV10, 17.5 in PBEsol and 14.9 in the LDA. Its own record lists a doubt.", "r²SCAN+rVV10": 12.5, "PBEsol": 13.4, "LDA": 11.3}, {"member": "SrRuO₃", "note": "By formal charges, its ions' shifts give a polarisation in µC/cm² of 3.3 in r²SCAN+rVV10, 6.4 in PBEsol and 0 in the LDA. Its own record lists a doubt.", "r²SCAN+rVV10": 1.4, "PBEsol": 3.8, "LDA": 2.8}, {"member": "SrVO₃", "r²SCAN+rVV10": 11.7, "PBEsol": 10.0, "LDA": 13.2}], "agreement": {"margin": 0.4, "all methods": {"on_each_member's_sign": {"agree": 4, "disagree": 0}, "on_each_pair's_order": {"agree": 4, "disagree": 2}}, "PBEsol against r²SCAN+rVV10": {"on_each_member's_sign": {"agree": 4, "disagree": 0}, "on_each_pair's_order": {"agree": 5, "disagree": 0, "too_close_to_tell": 1}, "mean_difference": 0.025, "mean_absolute_difference_as_percent_of_the_mean_size": 17.2, "mean_absolute_difference_in_changes_between_members_as_percent_of_their_mean_size": 43.4}, "LDA against r²SCAN+rVV10": {"on_each_member's_sign": {"agree": 4, "disagree": 0}, "on_each_pair's_order": {"agree": 4, "disagree": 1, "too_close_to_tell": 1}, "mean_difference": 0.875, "mean_absolute_difference_as_percent_of_the_mean_size": 15.6, "mean_absolute_difference_in_changes_between_members_as_percent_of_their_mean_size": 26.8}}}, {"quantity": "the permittivity between fields of ±1 MV/cm normal to the film", "methods_and_checks": ["DFT in VASP at 0 K, in small ordered cells, from structures that the learned potential PET-MAD proposed. Each functional has its own relaxations. Of the checks against measurements that bear on such cells, r²SCAN+rVV10 passed none and missed 1, as the members' records say."], "members": [{"member": "LaNiO₃", "r²SCAN+rVV10": 75.9, "PBEsol": 83.8, "LDA": 65.1}, {"member": "SrMoO₃", "note": "Its own record lists a doubt.", "r²SCAN+rVV10": 35.9, "PBEsol": 38.3, "LDA": 34.5}, {"member": "SrRuO₃", "note": "Its own record lists a doubt.", "r²SCAN+rVV10": 45.4, "PBEsol": 48.8, "LDA": 42.5}, {"member": "SrVO₃", "r²SCAN+rVV10": 69.6, "PBEsol": 75.0, "LDA": 59.7}], "agreement": {"margin": 2.0, "all methods": {"on_each_member's_sign": {"agree": 4, "disagree": 0}, "on_each_pair's_order": {"agree": 6, "disagree": 0}}, "PBEsol against r²SCAN+rVV10": {"on_each_member's_sign": {"agree": 4, "disagree": 0}, "on_each_pair's_order": {"agree": 6, "disagree": 0}, "mean_difference": 4.77, "mean_absolute_difference_as_percent_of_the_mean_size": 8.4, "mean_absolute_difference_in_changes_between_members_as_percent_of_their_mean_size": 12.8}, "LDA against r²SCAN+rVV10": {"on_each_member's_sign": {"agree": 4, "disagree": 0}, "on_each_pair's_order": {"agree": 6, "disagree": 0}, "mean_difference": -6.25, "mean_absolute_difference_as_percent_of_the_mean_size": 11.0, "mean_absolute_difference_in_changes_between_members_as_percent_of_their_mean_size": 24.4}}}, {"quantity": "the gap, in eV", "methods_and_checks": ["DFT in VASP at 0 K, in small ordered cells, from structures that the learned potential PET-MAD proposed. Each functional has its own relaxations, but for the hybrids and any G₀W₀, which are on the r²SCAN+rVV10 structures. Of the checks against measurements that bear on such cells, HSE06 passed 1 and missed none, as the members' records say."], "members": [{"member": "LaNiO₃", "r²SCAN+rVV10": 2.45, "PBEsol": 2.1, "LDA": 2.14, "HSE06": 3.6, "dielectric-dependent hybrid": 3.61}, {"member": "SrMoO₃", "note": "Its own record lists a doubt.", "r²SCAN+rVV10": 2.38, "PBEsol": 2.07, "LDA": 1.99, "HSE06": 3.53, "dielectric-dependent hybrid": 3.61}, {"member": "SrRuO₃", "note": "Its own record lists a doubt.", "r²SCAN+rVV10": 2.22, "PBEsol": 1.84, "LDA": 1.84, "HSE06": 3.35, "dielectric-dependent hybrid": 3.37}, {"member": "SrVO₃", "r²SCAN+rVV10": 2.41, "PBEsol": 2.04, "LDA": 2.06, "HSE06": 3.55, "dielectric-dependent hybrid": 3.57}], "agreement": {"margin": 0.02, "all methods": {"on_each_member's_sign": {"agree": 4, "disagree": 0}, "on_each_pair's_order": {"agree": 4, "disagree": 1, "too_close_to_tell": 1}}, "PBEsol against r²SCAN+rVV10": {"on_each_member's_sign": {"agree": 4, "disagree": 0}, "on_each_pair's_order": {"agree": 5, "disagree": 1}, "mean_difference": -0.353, "mean_absolute_difference_as_percent_of_the_mean_size": 14.9, "mean_absolute_difference_in_changes_between_members_as_percent_of_their_mean_size": 31.9}, "LDA against r²SCAN+rVV10": {"on_each_member's_sign": {"agree": 4, "disagree": 0}, "on_each_pair's_order": {"agree": 6, "disagree": 0}, "mean_difference": -0.358, "mean_absolute_difference_as_percent_of_the_mean_size": 15.1, "mean_absolute_difference_in_changes_between_members_as_percent_of_their_mean_size": 37.5}, "HSE06 against r²SCAN+rVV10": {"on_each_member's_sign": {"agree": 4, "disagree": 0}, "on_each_pair's_order": {"agree": 5, "disagree": 0, "too_close_to_tell": 1}, "mean_difference": 1.14, "mean_absolute_difference_as_percent_of_the_mean_size": 48.3, "mean_absolute_difference_in_changes_between_members_as_percent_of_their_mean_size": 9.7}, "dielectric-dependent hybrid against r²SCAN+rVV10": {"on_each_member's_sign": {"agree": 4, "disagree": 0}, "on_each_pair's_order": {"agree": 4, "disagree": 1, "too_close_to_tell": 1}, "mean_difference": 1.17, "mean_absolute_difference_as_percent_of_the_mean_size": 49.7, "mean_absolute_difference_in_changes_between_members_as_percent_of_their_mean_size": 33.3}}}]}